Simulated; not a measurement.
{"formula": "CrCoAl5", "space_group": "P4/mmm", "property": "Bader charges", "method": {"name": "r²SCAN, with Bader's analysis of the density", "program": "our DFT code", "known_error": "In our tests on over 100 crystals, our DFT code's and VASP's mean charges of an element differed by 0.01 e in the median, and by about 0.3 e at most, in perchlorates, where our DFT code's match a calculation with all the electrons."}, "notes": ["Sites are numbered by element in the order of the structure's list, and are given only where an element's atoms differ by 0.05 e or more.", "A Bader charge is not an oxidation state: in a salt it's usually smaller, and in an alloy it also counts how the atoms share the space.", "Our own script averages the atoms' charges, and gives any maximum of the density on a bond between two like atoms of a non-metal or metalloid to those atoms.", "Electrons between the atoms, as in an electride, count as an atom's unless the density has a maximum there.", "The remaining notes are on the crystal's structure and ground state.", "r²SCAN puts the magnetic metals Cr, Fe and Co too low in energy beside many of their compounds, so one that has been made can seem unstable, most of all where that element is among its competing phases.", "r²SCAN can give a metal moments that are too large, or that the real one lacks, and can choose the wrong order."], "structure": {"cell": {"a": 4.046, "c": 6.332}, "sites": [["Cr", "1a", 0, 0, 0], ["Co", "1b", 0, 0, 0.5], ["Al", "1c", 0.5, 0.5, 0], ["Al", "4i", 0, 0.5, 0.2946]], "relaxed_in": "r²SCAN", "starting_structure": "a calculated one from the Alexandria database"}, "values": {"mean_charges_e": {"Cr": 0.12, "Co": -3.99, "Al": 0.77}, "charges_of_unlike_sites_e": {"Al1": -0.63, "Al2": 1.12}, "mean_basin_volumes_Å3": {"Cr": 14.4, "Co": 29.0, "Al": 12.1}}, "ground_state": {"method": "r²SCAN", "program": "our DFT code", "energy_above_hull_meV_per_atom": 53, "magnetic_order": "ferromagnetic"}, "run_times": {"this_property": ["Our DFT code, r²SCAN single point with Bader charges (7 atoms, 864 k-points, spin-polarised): 1.8 min on 4 vCPUs (Intel Xeon)."]}}